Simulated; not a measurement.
{"series": "Wet etching by water, with 2 further water molecules: Si–H, with H or SiH₃ on the centre", "what_changes": "the number of SiH₃ groups on the centre", "about": "These values are gathered from the members' own records, and the series may have further members that aren't given here. A pair of members is compared in the methods that have both. The methods disagree on it if two put it in opposite orders, each by more than any stated margin, and it's otherwise too close to tell if one is within that margin. Signs are counted likewise. A percentage is null where the mean size is within the margin. Agreement between methods doesn't show that they're right.", "quantities": [{"quantity": "the free-energy barrier at 25 °C, in kJ/mol, as the largest rise from the separate reactants, their complex or an intermediate", "methods_and_checks": ["Each cluster is a free molecule, whose name gives the bond that breaks after a dash, or as atoms 1 and 2 of its SMILES, and one step's rate isn't a film's etch rate. The functionals' values are def2-TZVPD single points by PySCF 2.15.1, in SMD water unless another continuum is named, on B3LYP-D4's structures, which a learned potential proposed, and with B3LYP-D4's vibrations. Any CCSD(T) is Psi4 1.11's DLPNO, with MP2's correction to the basis limit and ωB97M-V's solvation. The separate reactants are the cluster alone, and the etchant with its waters, each at 1 mol/L but for water, which is pure. Every method's barrier is along the path whose top is the lowest found by ωB97M-V, though it may start from a minimum beside that path, and every method's highest free energy is on that same path, which needn't be the lowest by the other methods. These calculations missed their check against measurements. ωB97M-V's barriers are 13 kJ/mol (17%) off on average for molecules in water, and order 49 of 53 clearly different pairs rightly, but its differences are about as far off as the measured ones are large. Against films' etch rates it's 27 kJ/mol (30%) off for Si, Ge and their compounds, and 44 (54%) too low for metals' oxides. It orders only 24 of 35 clear pairs of films rightly, and wrongly makes nitride faster than silica in dilute HF, and Ge slower than Si in H₂O₂."], "members": [{"member": "SiH(SiH₃)₂–H", "note": "Direct.", "ωB97M-V": 145.8, "PBE0-D3(BJ)": 130.4, "r²SCAN-D4": 119.9, "LC-ωPBE-D3(BJ)": 148.6, "CCSD(T)": 159.7, "ωB97M-V in C-PCM": 151.7}, {"member": "Si(SiH₃)₃–H", "note": "Direct.", "ωB97M-V": 157.8, "PBE0-D3(BJ)": 142.4, "r²SCAN-D4": 131.6, "LC-ωPBE-D3(BJ)": 163.0, "CCSD(T)": 172.8, "ωB97M-V in C-PCM": 164.1}], "agreement": {"margin": 4.0, "all methods": {"on_each_member's_sign": {"agree": 2, "disagree": 0}, "on_each_pair's_order": {"agree": 1, "disagree": 0}}, "PBE0-D3(BJ) against ωB97M-V": {"on_each_member's_sign": {"agree": 2, "disagree": 0}, "on_each_pair's_order": {"agree": 1, "disagree": 0}, "mean_difference": -15.4, "mean_absolute_difference_as_percent_of_the_mean_size": 10.1, "mean_absolute_difference_in_changes_between_members_as_percent_of_their_mean_size": 0.0}, "r²SCAN-D4 against ωB97M-V": {"on_each_member's_sign": {"agree": 2, "disagree": 0}, "on_each_pair's_order": {"agree": 1, "disagree": 0}, "mean_difference": -26.1, "mean_absolute_difference_as_percent_of_the_mean_size": 17.2, "mean_absolute_difference_in_changes_between_members_as_percent_of_their_mean_size": 2.5}, "LC-ωPBE-D3(BJ) against ωB97M-V": {"on_each_member's_sign": {"agree": 2, "disagree": 0}, "on_each_pair's_order": {"agree": 1, "disagree": 0}, "mean_difference": 4.0, "mean_absolute_difference_as_percent_of_the_mean_size": 2.6, "mean_absolute_difference_in_changes_between_members_as_percent_of_their_mean_size": 20.0}, "CCSD(T) against ωB97M-V": {"on_each_member's_sign": {"agree": 2, "disagree": 0}, "on_each_pair's_order": {"agree": 1, "disagree": 0}, "mean_difference": 14.4, "mean_absolute_difference_as_percent_of_the_mean_size": 9.5, "mean_absolute_difference_in_changes_between_members_as_percent_of_their_mean_size": 9.2}, "ωB97M-V in C-PCM against ωB97M-V": {"on_each_member's_sign": {"agree": 2, "disagree": 0}, "on_each_pair's_order": {"agree": 1, "disagree": 0}, "mean_difference": 6.1, "mean_absolute_difference_as_percent_of_the_mean_size": 4.0, "mean_absolute_difference_in_changes_between_members_as_percent_of_their_mean_size": 3.3}}}, {"quantity": "the path's highest free energy above the separate reactants at 25 °C, in kJ/mol", "methods_and_checks": ["Each cluster is a free molecule, whose name gives the bond that breaks after a dash, or as atoms 1 and 2 of its SMILES, and one step's rate isn't a film's etch rate. The functionals' values are def2-TZVPD single points by PySCF 2.15.1, in SMD water unless another continuum is named, on B3LYP-D4's structures, which a learned potential proposed, and with B3LYP-D4's vibrations. Any CCSD(T) is Psi4 1.11's DLPNO, with MP2's correction to the basis limit and ωB97M-V's solvation. The separate reactants are the cluster alone, and the etchant with its waters, each at 1 mol/L but for water, which is pure. Every method's barrier is along the path whose top is the lowest found by ωB97M-V, though it may start from a minimum beside that path, and every method's highest free energy is on that same path, which needn't be the lowest by the other methods. These calculations missed their check against measurements. ωB97M-V's barriers are 13 kJ/mol (17%) off on average for molecules in water, and order 49 of 53 clearly different pairs rightly, but its differences are about as far off as the measured ones are large. Against films' etch rates it's 27 kJ/mol (30%) off for Si, Ge and their compounds, and 44 (54%) too low for metals' oxides. It orders only 24 of 35 clear pairs of films rightly, and wrongly makes nitride faster than silica in dilute HF, and Ge slower than Si in H₂O₂."], "members": [{"member": "SiH(SiH₃)₂–H", "ωB97M-V": 145.8, "PBE0-D3(BJ)": 130.4, "r²SCAN-D4": 119.9, "LC-ωPBE-D3(BJ)": 148.6, "CCSD(T)": 159.7, "ωB97M-V in C-PCM": 151.7}, {"member": "Si(SiH₃)₃–H", "ωB97M-V": 157.8, "PBE0-D3(BJ)": 142.4, "r²SCAN-D4": 131.6, "LC-ωPBE-D3(BJ)": 163.0, "CCSD(T)": 172.8, "ωB97M-V in C-PCM": 164.1}], "agreement": {"margin": 4.0, "all methods": {"on_each_member's_sign": {"agree": 2, "disagree": 0}, "on_each_pair's_order": {"agree": 1, "disagree": 0}}, "PBE0-D3(BJ) against ωB97M-V": {"on_each_member's_sign": {"agree": 2, "disagree": 0}, "on_each_pair's_order": {"agree": 1, "disagree": 0}, "mean_difference": -15.4, "mean_absolute_difference_as_percent_of_the_mean_size": 10.1, "mean_absolute_difference_in_changes_between_members_as_percent_of_their_mean_size": 0.0}, "r²SCAN-D4 against ωB97M-V": {"on_each_member's_sign": {"agree": 2, "disagree": 0}, "on_each_pair's_order": {"agree": 1, "disagree": 0}, "mean_difference": -26.1, "mean_absolute_difference_as_percent_of_the_mean_size": 17.2, "mean_absolute_difference_in_changes_between_members_as_percent_of_their_mean_size": 2.5}, "LC-ωPBE-D3(BJ) against ωB97M-V": {"on_each_member's_sign": {"agree": 2, "disagree": 0}, "on_each_pair's_order": {"agree": 1, "disagree": 0}, "mean_difference": 4.0, "mean_absolute_difference_as_percent_of_the_mean_size": 2.6, "mean_absolute_difference_in_changes_between_members_as_percent_of_their_mean_size": 20.0}, "CCSD(T) against ωB97M-V": {"on_each_member's_sign": {"agree": 2, "disagree": 0}, "on_each_pair's_order": {"agree": 1, "disagree": 0}, "mean_difference": 14.4, "mean_absolute_difference_as_percent_of_the_mean_size": 9.5, "mean_absolute_difference_in_changes_between_members_as_percent_of_their_mean_size": 9.2}, "ωB97M-V in C-PCM against ωB97M-V": {"on_each_member's_sign": {"agree": 2, "disagree": 0}, "on_each_pair's_order": {"agree": 1, "disagree": 0}, "mean_difference": 6.1, "mean_absolute_difference_as_percent_of_the_mean_size": 4.0, "mean_absolute_difference_in_changes_between_members_as_percent_of_their_mean_size": 3.3}}}, {"quantity": "the free energy of the whole reaction with the neutral reagent, between separate molecules with no explicit water at 25 °C, in kJ/mol", "methods_and_checks": ["Each cluster is a free molecule, whose name gives the bond that breaks after a dash, or as atoms 1 and 2 of its SMILES, and one step's rate isn't a film's etch rate. The functionals' values are def2-TZVPD single points by PySCF 2.15.1, in SMD water unless another continuum is named, on B3LYP-D4's structures, which a learned potential proposed, and with B3LYP-D4's vibrations. Any CCSD(T) is Psi4 1.11's DLPNO, with MP2's correction to the basis limit and ωB97M-V's solvation. The separate reactants are the cluster alone, and the etchant with its waters, each at 1 mol/L but for water, which is pure.", "Against eight measured equilibria, ωB97M-V's net reactions are 28 kJ/mol (109%) too favourable for the four in which HF replaces a borate's OH, and 6 (47%) off on average for the rest."], "members": [{"member": "SiH(SiH₃)₂–H", "ωB97M-V": -41.3, "PBE0-D3(BJ)": -34.7, "r²SCAN-D4": -45.9, "LC-ωPBE-D3(BJ)": -37.4, "CCSD(T)": -39.3, "ωB97M-V in C-PCM": -48.6}, {"member": "Si(SiH₃)₃–H", "ωB97M-V": -34.3, "PBE0-D3(BJ)": -27.4, "r²SCAN-D4": -38.5, "LC-ωPBE-D3(BJ)": -30.3, "CCSD(T)": -31.4, "ωB97M-V in C-PCM": -41.6}], "agreement": {"margin": 4.0, "all methods": {"on_each_member's_sign": {"agree": 2, "disagree": 0}, "on_each_pair's_order": {"agree": 1, "disagree": 0}}, "PBE0-D3(BJ) against ωB97M-V": {"on_each_member's_sign": {"agree": 2, "disagree": 0}, "on_each_pair's_order": {"agree": 1, "disagree": 0}, "mean_difference": 6.75, "mean_absolute_difference_as_percent_of_the_mean_size": 17.9, "mean_absolute_difference_in_changes_between_members_as_percent_of_their_mean_size": 4.3}, "r²SCAN-D4 against ωB97M-V": {"on_each_member's_sign": {"agree": 2, "disagree": 0}, "on_each_pair's_order": {"agree": 1, "disagree": 0}, "mean_difference": -4.4, "mean_absolute_difference_as_percent_of_the_mean_size": 11.6, "mean_absolute_difference_in_changes_between_members_as_percent_of_their_mean_size": 5.7}, "LC-ωPBE-D3(BJ) against ωB97M-V": {"on_each_member's_sign": {"agree": 2, "disagree": 0}, "on_each_pair's_order": {"agree": 1, "disagree": 0}, "mean_difference": 3.95, "mean_absolute_difference_as_percent_of_the_mean_size": 10.4, "mean_absolute_difference_in_changes_between_members_as_percent_of_their_mean_size": 1.4}, "CCSD(T) against ωB97M-V": {"on_each_member's_sign": {"agree": 2, "disagree": 0}, "on_each_pair's_order": {"agree": 1, "disagree": 0}, "mean_difference": 2.45, "mean_absolute_difference_as_percent_of_the_mean_size": 6.5, "mean_absolute_difference_in_changes_between_members_as_percent_of_their_mean_size": 12.9}, "ωB97M-V in C-PCM against ωB97M-V": {"on_each_member's_sign": {"agree": 2, "disagree": 0}, "on_each_pair's_order": {"agree": 1, "disagree": 0}, "mean_difference": -7.3, "mean_absolute_difference_as_percent_of_the_mean_size": 19.3, "mean_absolute_difference_in_changes_between_members_as_percent_of_their_mean_size": 0.0}}}]}